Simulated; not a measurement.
{"formula": "(NH4)2CrF6", "space_group": "P-3m1", "property": "effective masses", "method": {"name": "r²SCAN+U+rVV10 without spin–orbit coupling or phonons, as the bare bands' conductivity masses, averaged over each edge's carriers at 300 K", "program": "The DFT code and BoltzTraP2 26.3.1"}, "notes": ["A carrier's mass is the harmonic mean over directions.", "The distance to the next band is the least at one k-point, among the states within 0.1 eV of the edge.", "A density-of-states mass is that of one band with both spins which would hold as many carriers.", "The moments are held in their order, which a real crystal may have lost at 300 K. Another order, even of nearly the same energy, can halve or double a heavy mass.", "Values are capped at 50 mₑ. A heavier mass is only rough, and the interpolation's noise can make it far too light.", "These masses can depend strongly on the U, and with the same U two codes differed by a quarter in one of our tests. Real carriers in such a crystal may hop as small polarons, which are left out.", "The remaining notes are on the crystal's structure and ground state.", "In our tests on five chlorides and bromides, the gap in r²SCAN with a U was up to 1.5 eV too narrow. We have tested no fluoride, whose gap may be several eV too narrow.", "r²SCAN+U+rVV10 can choose the wrong magnetic order, or give one to a crystal that really has none."], "caution": "Some of these results are doubtful; see the notes after them.", "structure": {"cell": {"a": 5.787, "c": 4.605}, "sites": [["N", "2d", "1/3", "2/3", 0.2956], ["H", "2d", "1/3", "2/3", 0.0736], ["H", "6i", 0.2373, 0.7627, 0.3702], ["Cr", "1a", 0, 0, 0], ["F", "6i", 0.15, 0.85, 0.7737]], "relaxed_in": "r²SCAN+U+rVV10 (U = 1 eV on Cr)", "starting_structure": "a calculated one from the Open Quantum Materials Database"}, "values": {"electron_mass_mₑ": 12, "electron_masses_by_direction_mₑ": {"in the ab plane": "over 50", "along c": 4.4}, "electron_density_of_states_mass_mₑ": 8.4, "effective_density_of_conduction_states_at_300_K_per_cm3": 6.1e+20, "conduction_bottom_at": "Γ", "distance_to_the_next_conduction_band_of_its_spin_eV": 2.86, "distance_to_the_conduction_bottom_of_the_other_spin_eV": 1.5, "hole_mass_mₑ": 14, "hole_masses_by_direction_mₑ": {"in the ab plane": 15, "along c": 12}, "hole_density_of_states_mass_mₑ": 11, "effective_density_of_valence_states_at_300_K_per_cm3": 8.9e+20, "valence_top_at": "M", "distance_to_the_next_valence_band_of_its_spin_eV": 0.0, "distance_to_the_valence_top_of_the_other_spin_eV": 1.59}, "ground_state": {"method": "r²SCAN+U+rVV10", "program": "dft", "energy_above_hull_meV_per_atom": 60, "magnetic_order": "ferromagnetic", "kind_of_order_is_decided_in_this_method": false}, "notes_on_the_results": {"notes": ["Electrons, whose edge lies at Γ: 74 mₑ in the ab plane and 4.37 along c, with a harmonic mean of 11.7. Their density-of-states mass, that of one band with both spins which would hold as many carriers as all their valleys do, is 8.41 mₑ. At the edge's own wavevector, the next band of its spin lies 3.18 eV higher. Among the states within 0.1 eV of the edge, that vertical distance falls to about 2.86 eV. The other spin's edge lies about 1.50 eV higher.", "The gap of these bands, 1.10 eV, is well under HSE06's, 3.17, but HSE06 can overstate the gaps of such compounds, so either may be the nearer.", "The remaining notes are on the crystal's structure and ground state.", "The magnetic order is undecided, since the lowest states are too close to rank with confidence.", "The gap depends on the order: in r²SCAN+U+rVV10 and on the same k-points, another state, with opposed spins and no net moment, has a gap that is 0.12 eV wider."], "on_the_method": {"known_error": "We have no test on magnets or on crystals of molecules or on bands as narrow as its electrons' and holes', whose masses depend strongly on the functional and the U, and whose real carriers often hop as small polarons."}}, "run_times": {"this_property": ["r²SCAN+U+rVV10 single point with band energies, 4 runs (17 atoms, 384 k-points, spin-polarised): from 11 s (bands at 108 k-points) to 25 s (bands at 320 k-points) on 16 vCPUs (Intel Xeon), summing to 64 s.", "BoltzTraP2, band interpolation and Boltzmann transport (17 atoms, 3 bands, 121 irreducible k-points): 6 s on 4 vCPUs (Intel Xeon).", "Together these used 17 vCPU-minutes."]}}